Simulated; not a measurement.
{"formula": "Ac2BiNiO6", "space_group": "C2/m", "property": "magnetic ground state among collinear orders", "method": {"name": "r²SCAN+U (U = 2.4 eV on Ni)", "program": "dft", "known_error": "On oxides and halides with a U in our tests, it told rightly whether a magnet has a net moment or is an antiferromagnet in 158 of 184, missed measured ordered moments by 0.3 μB on average, and gave an order to 10 of 11 that really have none."}, "notes": ["The moments are spins alone, and a site's is that within a sphere whose radius is about 0.4 of its atom's shortest bond.", "A label such as O1 counts that element's sites, in the structure's order.", "The values with spin–orbit coupling rest on a further run, with no atom moved and the spins started along c. All the others leave it out.", "Moments that are too large can reverse the polarisation's sign, as they do in iron."], "caution": "Some of these results are doubtful; see the notes after them.", "structure": {"cell": {"a": 10.151, "b": 5.83, "c": 5.947, "beta": 124.4}, "sites": [["Bi", "2a", 0, 0, 0], ["Ni", "2d", 0, 0.5, 0.5], ["Ac", "4i", 0.246, 0, 0.7311], ["O", "4i", 0.2585, 0, 0.163], ["O", "8j", 0.0561, 0.2576, 0.3169]], "relaxed_in": "r²SCAN+U (U = 2.4 eV on Ni)", "starting_structure": "a calculated one from the Alexandria database"}, "values": {"magnetic_order": "ferromagnetic", "kind_of_order_is_decided_in_this_method": true, "net_moment_μB_per_formula_unit": 1.13, "magnetisation_T": 0.091, "site_moments_μB": {"Bi": -0.09, "Ni": 1.59, "O1": -0.08, "O2": -0.06}, "spin_polarisation_at_fermi_level_percent": -62, "with_spin_orbit": {"sizes_of_spin_moments_μB": {"Ni": 1.59}, "net_spin_moment_μB_per_formula_unit": 1.16}, "without_it_on_the_same_k_points": {"sizes_of_spin_moments_μB": {"Ni": 1.59}, "net_spin_moment_μB_per_formula_unit": 1.17}, "list_of_orders": [{"order": "parallel spins", "energy_meV_per_magnetic_atom": 0}, {"order": "spins opposed in half of the Ni–Ni pairs at 5.83 Å, 1/4 at 5.85 Å and 1/6 at 5.96 Å", "energy_meV_per_magnetic_atom": 46}, {"order": "spins opposed in all of the Ni–Ni pairs at 5.83 Å, half at 5.85 Å and 2/3 at 5.96 Å", "energy_meV_per_magnetic_atom": 56}, {"order": "spins opposed in none of the Ni–Ni pairs at 5.83 Å, all at 5.85 Å and 2/3 at 5.96 Å", "energy_meV_per_magnetic_atom": 74}]}, "ground_state": {"method": "r²SCAN+U", "program": "dft", "energy_above_hull_meV_per_atom": 93}, "notes_on_the_results": {"notes": ["By their coarse meshes of k-points, the list's energies can be several meV off.", "The polarisation is averaged over about 0.1 eV, and is negative since it favours the minority spin.", "This is the lowest state found from eight collinear starts. The list's distances and energies, per Ni, are from rougher runs with fewer k-points, on the structure relaxed from parallel spins. With the two compared states relaxed and with the full k-points, the best other state lies 4.7 meV per Ni higher. The best other state turns over less often than the simplest orders do, as with two layers up and two down, or unevenly, as with one spin in four. Against parallel spins, the lowest of the simplest lies at +51 meV per Ni with the full k-points. The list leaves out further states, from +87 up.", "The best other state, which lay at +46 meV per Ni in the rougher runs, has relaxed into a structure that differs from the ground state's by a strain of up to 2.1% and shifts of up to 0.23 Å. A start with parallel spins that is relaxed from there reaches no clearly lower form.", "The electrons with a U may settle in several states, and this is the lowest that a search found in this cell.", "It isn't a half-metal: the minority spin has a gap of 2.58 eV, but the Fermi level lies 0.12 eV below it.", "The crystal comes out as a metal with its U, which suits insulators: a U favours moments, and an order of charges or orbitals that would open a gap can be missed."]}}